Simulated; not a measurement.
{"material": "amorphous As₃₇Ga₈Te₅₅", "family": "chalcogenide glasses", "design": {"Ge": 0, "As": 37, "Sb": 0, "Si": 0, "Ga": 8, "chalcogens": {"Te": 100}}, "nominal_atomic_percent": {"As": 37, "Ga": 8, "Te": 55.0}, "method": "A learned potential (a NEP fitted to r²SCAN-D3) cooled 16 melts of about 400 atoms from 1400 K at 0.5 K/ps in LAMMPS. The melts were cooled under 0.1 GPa, which was then released. The densities and neighbours are the potential's, at 300 K, over the 16 that stayed amorphous. The mean coordination counts an atom's neighbours, which lie within 1.18 times the sum of the covalent radii. The neighbours are counted in the same way. The rest are means over small cells, which the potential quenched faster. r²SCAN-D3 in the DFT code relaxed the atoms without spin, in a cell whose volume the potential had set, and HSE06 was run on the result. A gap lies between a cell's highest filled and lowest empty levels at Γ. The gap without tail states leaves about four orbitals per hundred atoms out of each band. The formation energy is from the elements' crystals, with no correction. The quench is many orders of magnitude faster than any real melt's, and the glass has no hydrogen or pores, so a deposited film may be denser or lighter. This composition may crystallise or unmix when it is really melted. In tests r²SCAN-D3 lowered the potential's resting cells by 20 to 75 meV/atom, so the potential's structures are approximate.", "check_against_measurements": {"summary": "This method's density was compared with 44 bulk chalcogenide glasses. It was 5% low on average and 12% low at worst, and a change between any two was off by 4.4% (root mean square). Between like glasses of one series it did no better than keeping the volume of an atom constant. The error follows the composition, for a reason that is unchecked. Ge–As–Se glasses with at most 25% Ge and at least 60% Se were 6 to 10% too light and GeS₂ 12%, while selenides with 33 to 40% Ge were within 2%, glasses with Ga within about 3%, and tellurides 0 to 5% too light. The number density is the same quantity over the known mean mass, so it has the same errors. No deposited film was compared, and nor was any gap, formation energy or coordination number.", "properties": {"density": {"bar": "met", "least_change_taken_as_resolved": "13%"}, "number density": {"bar": "met", "least_change_taken_as_resolved": "13%"}}}, "density_g_per_cm3": {"mean": 5.302, "standard_error": 0.006}, "atoms_per_nm3": {"mean": 30.855, "standard_error": 0.038}, "mean_coordination": {"mean": 2.675, "standard_error": 0.005}, "formation_energy_ev_per_atom": {"mean": 0.033, "standard_error": 0.004}, "r2scan_gap_ev": {"mean": 0.556, "standard_error": 0.094}, "r2scan_gap_without_tail_states_ev": {"mean": 1.053, "standard_error": 0.039}, "hse06_gap_ev": {"mean": 0.827, "standard_error": 0.123}, "hse06_gap_without_tail_states_ev": {"mean": 1.392, "standard_error": 0.044}, "each_glass_density_g_per_cm3": [5.292, 5.277, 5.35, 5.287, 5.315, 5.288, 5.338, 5.272, 5.326, 5.307, 5.296, 5.29, 5.268, 5.34, 5.274, 5.31], "neighbours": {"As": {"As": {"number": 1.495, "distance_angstrom": 2.514}, "Ga": {"number": 0.035, "distance_angstrom": 2.503}, "Te": {"number": 1.525, "distance_angstrom": 2.676}}, "Ga": {"As": {"number": 0.164, "distance_angstrom": 2.503}, "Te": {"number": 3.836, "distance_angstrom": 2.646}}, "Te": {"As": {"number": 1.026, "distance_angstrom": 2.676}, "Ga": {"number": 0.558, "distance_angstrom": 2.646}, "Te": {"number": 0.642, "distance_angstrom": 2.907}}}, "small_cells": {"asked": 6, "relaxed": 6, "with_hse06": 6, "whose_relaxation_ended_early": 0, "with_crystalline_order": 0}, "run_times": ["a learned potential's quench at 0.5 K/ps in LAMMPS, 4 melts to a run, 4 runs (400 atoms): 5,385 to 5,628 s each on 4 vCPUs (AMD EPYC, Intel Xeon).", "a learned potential's quench of 6 small cells in LAMMPS (80 atoms): 186 s on 4 vCPUs (Intel Xeon).", "r²SCAN-D3 relaxation, 6 runs (80 atoms): 170 to 1,170 s each on 16 vCPUs (AMD EPYC).", "r²SCAN-D3 single point, 6 runs (80 atoms): 10 to 23 s each on 16 vCPUs (AMD EPYC).", "HSE06 single point, 6 runs (80 atoms): 28 to 42 s each on 16 vCPUs (AMD EPYC)."]}